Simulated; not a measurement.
{"formula": "Ba2PtSi", "space_group": "R3m", "property": "band gap", "method": {"name": "HSE06, without phonons or spin–orbit coupling", "program": "dft", "known_error": "In our tests HSE06 closed several narrow gaps, of up to 0.3 eV, and an optical one of 0.75 eV. A zero can also be false where the real crystal has a lower symmetry."}, "structure": {"cell": {"a": 4.336, "c": 26.757}, "sites": [["Ba", "3a", 0, 0, 0], ["Ba", "3a", 0, 0, 0.1624], ["Pt", "3a", 0, 0, 0.4145], ["Si", "3a", 0, 0, 0.7479]], "relaxed_in": "r²SCAN+rVV10", "starting_structure": "a calculated one from the Alexandria database"}, "values": {"band_gap_eV": 0.0, "band_gap_with_spin_orbit_eV": null}, "ground_state": {"method": "r²SCAN+rVV10", "program": "dft", "energy_above_hull_meV_per_atom": 90, "band_gap_eV": 0.0, "band_gap_with_spin_orbit_eV": 0.0, "magnetic_order": "none"}, "notes_on_the_results": {"notes": ["HSE06 with spin–orbit coupling wasn't run, since so plain a metal would have no gap with it either.", "The remaining notes are on the crystal's structure and ground state.", "The crystal's relaxation began in space group Cm with 4 atoms in the primitive cell, and ended within 0.03 Å of the higher symmetry of space group R3m."]}, "run_times": {"this_property": ["HSE06 single point with band energies (4 atoms, 108 k-points, bands at 10 k-points): 15 s on 16 vCPUs (AMD EPYC)."]}}